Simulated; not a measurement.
{"formula": "SrZrF6", "space_group": "Fm-3m", "property": "refractive index and optical absorption", "method": {"name": "r²SCAN by independent particles, moved to HSE06's gap, without excitons, local fields, phonons or spin–orbit coupling", "program": "dft", "known_error": "In our tests on 54 crystals with direct gaps over 1.2 eV, it missed the refractive index measured below the gap by 3% on average, while Abbe numbers were about a quarter too high, and absorption near the edge was often only half the measured."}, "notes": ["The onsets rest on HSE06's gap, which is too narrow in such halides, and leave out excitons, which lower a real edge and so take back part of that error. In our tests on five, that gap lay from 1.5 eV under the measured edge of absorption to 0.3 above it.", "The remaining notes are on the crystal's structure and ground state.", "The gap of a halide in r²SCAN is typically 25 to 35% too narrow, by our tests."], "caution": "The crystal's structure or ground state is in some doubt; see the notes after the results.", "values": {"refractive_index_at_long_wavelengths": 1.36, "electronic_permittivity": 1.84, "refractive_index_at_589_nm": 1.36, "abbe_number": 82, "onset_of_direct_absorption_at_1_per_μm_eV": 9.51, "onset_above_band_gap_eV": 0.17, "onset_of_direct_absorption_at_10_per_μm_eV": 9.78, "direct_absorption_at_589_nm_per_μm": 0, "efficiency_of_an_ideal_solar_cell_0.5_μm_thick_by_direct_absorption_percent": 0.0}, "structure": {"cell": {"a": 8.864}, "sites": [["Sr", "4a", 0, 0, 0], ["Zr", "4b", 0.5, 0.5, 0.5], ["F", "24e", 0.2726, 0, 0]], "relaxed_in": "r²SCAN", "starting_structure": "a calculated one from the Alexandria database"}, "ground_state": {"method": "r²SCAN", "program": "dft", "energy_above_hull_meV_per_atom": 58, "magnetic_order": "none"}, "notes_on_the_results": {"notes": ["Every transition is moved up by 1.54 eV, which makes the least direct gap 9.34 eV, as in HSE06. That is also its band gap.", "The transition across r²SCAN's least direct gap, at Γ, is forbidden or nearly so: its Kane energy 2|p|²/m is under 0.01 eV. The first transition at that point whose mean Kane energy is 1 eV or more lies 0.46 eV higher.", "Up to 16 eV, the mean ε₂, smoothed by 0.1 eV, has peaks of 5.3 at 10.0 eV and 3.6 at 13.6 eV.", "The remaining notes are on the crystal's structure and ground state.", "The crystal's relaxation began in space group C2/m with 8 atoms in the primitive cell, and ended within 0.03 Å of the higher symmetry of space group Fm-3m.", "The crystal lies 58 meV per atom above another structure of this formula, one from the Materials Project in space group Cmme."]}, "run_times": {"this_property": ["HSE06 single point with band energies (8 atoms, 3×3×3 k-mesh, bands at 8 k-points): 5 s on 16 vCPUs (AMD EPYC).", "r²SCAN single point with independent-particle optics (8 atoms, 105 k-points, 84 bands, k·p interpolation between the k-points): 65 s on 4 vCPUs (Intel Xeon).", "r²SCAN single point with independent-particle optics (8 atoms, 105 k-points, 1 k-point for the optics, 37 empty bands): 18 s on 4 vCPUs (Intel Xeon).", "Together these used 6.9 vCPU-minutes."]}}